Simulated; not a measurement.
{"formula": "Ca2WO5", "space_group": "C2", "property": "surface energy and band edges", "of": {"face": "(2 0 -1)", "termination": "Ca, with O at 0.30 Å beneath it as cut"}, "method": {"name": "r²SCAN on a slab, with HSE06 for the band edges that are marked so", "program": "dft", "known_error": "In our tests on ten faces, ionisation energies were on average 0.4 eV off in HSE06 and 0.8 in r²SCAN, and up to 1.1 and 1.7 too low (MgO), and seven faces' affinities 0.3 and 0.4 eV off on average, and up to 0.9 and 1.2; the surface energy is untested."}, "notes": ["The band edges are the crystal's own, and leave out the face's states in the gap.", "The cut breaks 16.8 Ca–O (2.32 to 2.40 Å) bonds per nm², for the two new faces together.", "The slab is bare and stoichiometric. A learned potential (PET-OMat) chose its cut and starting positions, from which r²SCAN relaxed it, with its middle held. A reconstruction may have been missed.", "The values leave out spin–orbit coupling.", "The remaining notes are on the crystal's structure and ground state.", "In a wide-gap oxide of Ti, V, Nb, Ta, Mo or W, the gap in r²SCAN is typically 0 to 15% below the measured edge of absorption, by our tests."], "caution": "The crystal's structure or ground state is in some doubt; see the notes after the results.", "structure": {"cell": {"a": 10.57, "b": 4.236, "c": 6.498, "beta": 124.25}, "sites": [["Ca", "4c", 0.1922, 0, 0.7394], ["W", "2a", 0, 0.0603, 0], ["O", "2a", 0, 0.4826, 0], ["O", "4c", 0.0452, 0.9809, 0.3191], ["O", "4c", 0.2107, -0.0008, 0.125]], "relaxed_in": "r²SCAN", "starting_structure": "a calculated one from the Alexandria database", "slab": {"atoms": 32, "thickness_A": 20.2, "surface_cell": {"a": 4.24, "b": 6.0, "gamma": 69.3}}}, "values": {"surface_energy_J_per_m2": 0.83, "ionisation_energy_eV": 5.55, "electron_affinity_eV": 1.61, "ionisation_energy_hse06_eV": 6.3, "electron_affinity_hse06_eV": 1.25, "gap_at_face_eV": 3.63, "empty_surface_states_below_conduction_bottom_eV": 0.32, "tensile_surface_stress_averaged_over_directions_N_per_m": 0.4, "outer_atoms_move_out_from_slab_middle_A": {"Ca": -0.53}}, "ground_state": {"method": "r²SCAN", "program": "dft", "energy_above_hull_meV_per_atom": 71, "magnetic_order": "none"}, "notes_on_the_results": {"notes": ["The remaining notes are on the crystal's structure and ground state.", "Another structure of this formula, one from the Materials Project in space group P2_1/c, lies 29 meV per atom below the crystal."]}, "run_times": {"this_property": ["The learned potential PET-OMat, first guess at the structure, which DFT may not use (8 atoms): 8 s on 4 vCPUs (AMD EPYC).", "The learned potential PET-OMat, screening and relaxations of candidate slabs, 4 runs (at most 128 atoms): from 34 s (1 face) to 7.0 min (14 faces) on 16 vCPUs, summing to 10 min.", "r²SCAN relaxation in a fixed cell, 6 runs (cell with vacuum): from 9 s (24 atoms, 16 k-points, 6 steps) to 78 s (80 atoms, 9 k-points, 9 steps) on 16 vCPUs, summing to 3.0 min.", "r²SCAN single point, 10 runs: from 8 s (8 atoms, 5×5×5 k-mesh) to 32 s (24 atoms, 25 k-points, cell with vacuum) on 4 vCPUs (AMD EPYC), summing to 3.0 min.", "r²SCAN single point, 10 runs: from 16 s (32 atoms, 25 k-points, cell with vacuum) to 5.7 min (80 atoms, 60 k-points, cell with vacuum) on 16 vCPUs (AMD EPYC), summing to 13 min.", "r²SCAN single point with band energies, 3 runs (cell with vacuum): from 41 s (32 atoms, 25 k-points, bands at 43 k-points) to 77 s (80 atoms, 9 k-points, bands at 13 k-points) on 16 vCPUs (AMD EPYC), summing to 2.7 min.", "r²SCAN single point with band energies, 2 runs (8 atoms, bands at 1 k-point): 6 s (45 k-points) and 7 s (75 k-points) on 4 vCPUs (AMD EPYC).", "HSE06 single point with band energies (8 atoms, 45 k-points, bands at 7 k-points): 12 s on 16 vCPUs (AMD EPYC).", "HSE06 single point, 3 runs (cell with vacuum): from 18 s (24 atoms, 9 k-points) to 52 s (48 atoms, 4 k-points) on 16 vCPUs (AMD EPYC), summing to 95 s.", "Together these used 8.5 vCPU-hours.", "These runs were for 5 cuts of its faces together."]}}